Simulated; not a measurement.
{"formula": "FeScIrO6", "space_group": "P-31c", "property": "Bader charges", "method": {"name": "r²SCAN+U (U = 2.5 eV on Fe), with Bader's analysis of the density", "program": "our DFT code", "known_error": "In our tests on over 100 crystals, our DFT code's and VASP's mean charges of an element differed by 0.01 e in the median, and by about 0.3 e at most, in perchlorates, where our DFT code's match a calculation with all the electrons."}, "notes": ["A Bader charge is not an oxidation state: in a salt it's usually smaller, and in an alloy it also counts how the atoms share the space.", "Our own script averages the atoms' charges, and gives any maximum of the density on a bond between two like atoms of a non-metal or metalloid to those atoms.", "The values leave out spin–orbit coupling.", "The remaining notes are on the crystal's structure and ground state.", "The magnetic orders were compared without spin–orbit coupling, which is strong on Ir, and can change which is lowest.", "r²SCAN+U can choose the wrong magnetic order, or give one to a crystal that really has none."], "caution": "The crystal's structure or ground state is in some doubt; see the notes after the results.", "structure": {"cell": {"a": 5.09, "c": 8.705}, "sites": [["Fe", "2b", 0, 0, 0], ["Sc", "2c", "1/3", "2/3", 0.25], ["Ir", "2d", "2/3", "1/3", 0.25], ["O", "12i", 0.0224, 0.3476, 0.6263]], "relaxed_in": "r²SCAN+U (U = 2.5 eV on Fe)", "starting_structure": "a calculated one from the Alexandria database"}, "values": {"mean_charges_e": {"Fe": 1.99, "Sc": 2.09, "Ir": 2.23, "O": -1.05}, "mean_basin_volumes_Å3": {"Fe": 7.8, "Sc": 8.1, "Ir": 10.6, "O": 11.9}}, "ground_state": {"method": "r²SCAN+U", "program": "our DFT code", "energy_above_hull_meV_per_atom": 99, "magnetic_order": "ferrimagnetic"}, "notes_on_the_results": {"notes": ["The remaining notes are on the crystal's structure and ground state.", "The crystal has moments on Ir, which has no U, and in our tests on such compounds so narrow a gap in r²SCAN+U was typically a seventh of HSE06's."]}, "run_times": {"this_property": ["Our DFT code, r²SCAN+U single point with Bader charges (18 atoms, 320 k-points, spin-polarised): 25 s on 16 vCPUs (AMD EPYC)."]}}